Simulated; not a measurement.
{"formula": "CsAgFeCl6", "space_group": "C2", "property": "refractive index and optical absorption", "method": {"name": "r²SCAN+U+rVV10 by independent particles, moved to HSE06's gap, without excitons, local fields, phonons or spin–orbit coupling", "program": "dft", "known_error": "We have no test on magnets, and in our tests on 54 other crystals with direct gaps over 1.2 eV, it missed the refractive index measured below the gap by 3% on average."}, "notes": ["The onsets share the error of HSE06's gap. In our tests on 44 magnetic insulators of 3d metals, HSE06 missed the measured gap, mostly an edge of absorption, by 0.7 eV on average, and was usually too wide.", "The remaining notes are on the crystal's structure and ground state.", "r²SCAN+U+rVV10 can choose the wrong magnetic order, or give one to a crystal that really has none."], "caution": "Some of these results are doubtful; see the notes after them.", "values": {"refractive_index_at_long_wavelengths": 1.91, "electronic_permittivity": 3.64, "refractive_index_at_589_nm": 2.03, "refractive_index_at_589_nm_by_polarisation": {"at 37° from a": 1.66, "at 41° from c": 2.07, "at 9° from b": 2.31}, "birefringence_at_long_wavelengths": 0.29, "birefringence_at_589_nm": 0.653, "abbe_number": null, "onset_of_direct_absorption_at_1_per_μm_eV": 1.62, "onset_above_band_gap_eV": 0.06, "onset_of_direct_absorption_at_10_per_μm_eV": 2.42, "direct_absorption_at_589_nm_per_μm": 1.6, "efficiency_of_an_ideal_solar_cell_0.5_μm_thick_by_direct_absorption_percent": 17.8}, "structure": {"cell": {"a": 6.796, "b": 10.778, "c": 7.639, "beta": 93.61}, "sites": [["Cs", "2a", 0, 0, 0], ["Ag", "2b", 0, 0.3072, 0.5], ["Fe", "2b", 0, 0.6513, 0.5], ["Cl", "4c", 0.121, 0.4788, 0.6887], ["Cl", "4c", 0.1518, 0.7848, 0.7018], ["Cl", "4c", 0.2012, 0.1473, 0.661]], "relaxed_in": "r²SCAN+U+rVV10 (U = 2.5 eV on Fe)", "starting_structure": "a calculated one from the Alexandria database"}, "ground_state": {"method": "r²SCAN+U+rVV10", "program": "dft", "energy_above_hull_meV_per_atom": 79, "magnetic_order": "antiferromagnetic", "kind_of_order_is_decided_in_this_method": false}, "notes_on_the_results": {"notes": ["Every transition is moved up by 0.93 eV, which makes the least direct gap 1.62 eV, as in HSE06. The band gap in HSE06 is 1.56 eV, and without phonons nothing is absorbed between the two.", "The transition across r²SCAN+U+rVV10's least direct gap is weak: its Kane energy 2|p|²/m is 0.01 eV, as a mean over polarisations. No transition at that point up to 3.0 eV higher has a mean Kane energy of 1 eV.", "Up to 9 eV, the mean ε₂, smoothed by 0.1 eV, has 6 peaks, of which the lowest in energy and the most prominent are 0.44 at 2.0 eV, 2.9 at 2.6 eV, 2.2 at 4.1 eV and 1.4 at 5.3 eV.", "Light of 589 nm lies above the direct gap, so the index there is the real part of a complex one, which we haven't tested and which can change fast with the wavelength. The mean index rises by 0.0527 from 656 to 486 nm, for an Abbe number of 19.5, which doesn't count, since the crystal absorbs at or near those wavelengths.", "Sunlight (AM1.5G) offers 26.8 mA/cm² above the band gap of 1.56 eV, of which a film 500 nm thick on a mirror, with no reflection at its front, absorbs 15.5 by direct transitions. With only the radiative loss of a perfect absorber with that gap, a film's efficiency would be 17.8%. That is as uncertain as the absorption near the edge.", "The shift exceeds the gap that it corrects, so the strength of the absorption near the edge is uncertain. Where that absorption is strong, the index is uncertain too, even at long wavelengths. In a magnet one shift for all transitions is crude, and those within an ion's own shell, which colour many such crystals, are missing. Its magnetic order, with its orbitals, has less symmetry than the given structure, and so adds to any difference between polarisations. Domains, or warmth, would average that part out.", "The remaining notes are on the crystal's structure and ground state.", "The magnetic order is undecided, since the lowest states are too close to rank with confidence.", "The gap depends on the order: in r²SCAN+U+rVV10 and on the same k-points, another state, with a net moment of 6.0 μB per formula unit, has a gap that is 0.09 eV narrower.", "In its magnetic order, a distortion strains the crystal by up to 0.3% and shifts atoms by up to 0.02 Å, which is averaged out in the structure that is given.", "The crystal has moments on Ag, which has no U, and in our tests on such compounds the gap in r²SCAN+U+rVV10 was typically a third of HSE06's."]}, "run_times": {"this_property": ["HSE06 single point with band energies (18 atoms, 18 k-points, bands at 7 k-points, spin-polarised): 2.9 min on 32 vCPUs (Intel Xeon).", "r²SCAN+U+rVV10 single point with independent-particle optics (18 atoms, 96 k-points, 193 bands, k·p interpolation between the k-points, spin-polarised): 5.3 min on 16 vCPUs (Intel Xeon).", "r²SCAN+U+rVV10 single point with independent-particle optics (18 atoms, 96 k-points, 1 k-point for the optics, 39 empty bands, spin-polarised): 3.4 min on 16 vCPUs (Intel Xeon).", "Together these used 3.9 vCPU-hours."]}}